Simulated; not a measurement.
{"formula": "Ca2ScMoO6", "space_group": "C2/m", "property": "refractive index and optical absorption", "method": {"name": "r²SCAN+U by independent particles, moved to HSE06's gap, without excitons, local fields, phonons or spin–orbit coupling", "program": "dft", "known_error": "We have no test on magnets, and in our tests on 54 other crystals with direct gaps over 1.2 eV, it missed the refractive index measured below the gap by 3% on average."}, "notes": ["In a magnet one shift for all transitions is crude, and those within an ion's own shell, which colour many such crystals, are missing.", "The onsets share the error of HSE06's gap. In our one test on a magnet of a 4d or 5d metal HSE06's gap was about 2 eV wider than the measured one, and in 44 magnetic insulators of 3d metals it missed by 0.7 eV on average.", "The remaining notes are on the crystal's structure and ground state.", "The gap in r²SCAN+U may be too narrow, but a U on Mo or W can also open a gap in a crystal that is really a metal.", "r²SCAN+U can choose the wrong magnetic order, or give one to a crystal that really has none.", "A U can give moments to a compound with one d electron that really has none, as it does the metal SrVO₃, and VO₂, whose ions really pair."], "caution": "Some of these results are doubtful; see the notes after them.", "structure": {"cell": {"a": 9.55, "b": 5.625, "c": 5.583, "beta": 125.79}, "sites": [["Ca", "4i", 0.2492, 0, 0.7741], ["Sc", "2a", 0, 0, 0], ["Mo", "2d", 0, 0.5, 0.5], ["O", "4i", 0.2648, 0, 0.3682], ["O", "8j", 0.0588, 0.2539, 0.8043]], "relaxed_in": "r²SCAN+U (U = 2.7 eV on Mo)", "starting_structure": "a calculated one from the Alexandria database"}, "values": {"refractive_index_at_long_wavelengths": 2.21, "electronic_permittivity": 4.9, "refractive_index_at_589_nm": 2.32, "refractive_index_at_589_nm_by_polarisation": {"at 37° from c": 2.29, "at 29° from b": 2.29, "at 12° from a": 2.38}, "birefringence_at_long_wavelengths": 0.082, "birefringence_at_589_nm": 0.09, "abbe_number": null, "onset_of_direct_absorption_at_1_per_μm_eV": 2.66, "onset_above_band_gap_eV": 1.14, "onset_of_direct_absorption_at_10_per_μm_eV": 3.24, "direct_absorption_at_589_nm_per_μm": 0.6, "efficiency_of_an_ideal_solar_cell_0.5_μm_thick_by_direct_absorption_percent": 9.7}, "ground_state": {"method": "r²SCAN+U", "program": "dft", "energy_above_hull_meV_per_atom": 14, "magnetic_order": "antiferromagnetic"}, "notes_on_the_results": {"notes": ["Every transition is moved up by 0.40 eV, which makes the least direct gap 1.56 eV, as in HSE06. The band gap in HSE06 is 1.52 eV, and without phonons nothing is absorbed between the two.", "The transition across r²SCAN+U's least direct gap is forbidden or nearly so: its Kane energy 2|p|²/m is under 0.01 eV. The first transition at that point whose mean Kane energy is 1 eV or more lies 1.95 eV higher.", "Direct absorption that is under 1 per μm, but can still matter in a thick piece, begins at the least direct gap of 1.56 eV.", "Some polarisation reaches 1 per μm at 1.89 eV, but from 2.34 to 2.62 eV none does, and only at 3.59 eV do they all. The first polarisation lies at 52° from c and the last at 42° from b, 75° apart. In between, the strongest absorption falls back to 0.02 per μm, at 3.12 eV.", "Up to 9 eV, the mean ε₂, smoothed by 0.1 eV, has peaks of 1.6 at 3.3 eV, 4.4 at 4.9 eV, 4.4 at 7.0 eV and 6.2 at 8.5 eV.", "Light of 589 nm lies above the direct gap, so the index there is the real part of a complex one, which we haven't tested and which can change fast with the wavelength. The mean index rises by 0.0873 from 656 to 486 nm, for an Abbe number of 15.1, which doesn't count, since the crystal absorbs at or near those wavelengths.", "Sunlight (AM1.5G) offers 28.2 mA/cm² above the band gap of 1.52 eV, of which a film 500 nm thick on a mirror, with no reflection at its front, absorbs 8.8. With only the radiative loss of a perfect absorber with that gap, a film's efficiency would be 9.7%.", "A weaker band lies below the main absorption, and the onset at 1 per μm may be either's.", "HSE06 can hold up moments and open a false gap in a compound of a 4d or 5d metal that is really a metal, as many ruthenates and molybdates are."]}, "run_times": {"this_property": ["HSE06 single point with band energies, 2 runs (20 atoms, 32 k-points, bands at 1 k-point, spin-polarised): 52 to 57 s each on 16 vCPUs (AMD EPYC).", "PBEsol+U single point, 2 runs (20 atoms, 12 k-points, spin-polarised): 10 to 14 s each on 4 vCPUs (AMD EPYC).", "PBEsol+U search for the lowest filling of the orbitals (20 atoms, 12 k-points, spin-polarised, light settings): 43 s on 4 vCPUs (AMD EPYC).", "r²SCAN+U single point with independent-particle optics (20 atoms, 192 k-points, 176 bands, k·p interpolation between the k-points, spin-polarised): 2.3 min on 16 vCPUs (AMD EPYC).", "r²SCAN+U single point with independent-particle optics (20 atoms, 192 k-points, 1 k-point for the optics, 66 empty bands, spin-polarised): 96 s on 16 vCPUs (AMD EPYC).", "Together these used 96 vCPU-minutes."]}}